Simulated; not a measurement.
{"formula": "Ni5In3Ge2", "space_group": "Cmcm", "property": "Bader charges", "method": {"name": "r²SCAN, with Bader's analysis of the density", "program": "our DFT code", "known_error": "In our tests on over 100 crystals, our DFT code's and VASP's mean charges of an element differed by 0.01 e in the median, and by about 0.3 e at most, in perchlorates, where our DFT code's match a calculation with all the electrons."}, "notes": ["Sites are numbered by element in the order of the structure's list, and are given only where an element's atoms differ by 0.05 e or more.", "A Bader charge is not an oxidation state: in a salt it's usually smaller, and in an alloy it also counts how the atoms share the space.", "Our own script averages the atoms' charges, and gives any maximum of the density on a bond between two like atoms of a non-metal or metalloid to those atoms.", "Electrons between the atoms, as in an electride, count as an atom's unless the density has a maximum there."], "structure": {"cell": {"a": 3.961, "b": 12.555, "c": 11.818}, "sites": [["Ni", "4c", 0, 0.3395, 0.25], ["Ni", "8f", 0, 0.1572, 0.1435], ["Ni", "8f", 0, 0.4773, 0.6454], ["In", "4a", 0, 0, 0], ["In", "8f", 0, 0.3322, 0.0261], ["Ge", "4c", 0, 0.707, 0.25], ["Ge", "4c", 0, 0.9642, 0.25]], "relaxed_in": "r²SCAN", "starting_structure": "a calculated one from the Open Quantum Materials Database"}, "values": {"mean_charges_e": {"Ni": -0.23, "In": 0.36, "Ge": 0.04}, "charges_of_unlike_sites_e": {"Ni1": -0.11, "Ni2": -0.28, "Ni3": -0.25}, "mean_basin_volumes_Å3": {"Ni": 12.4, "In": 17.7, "Ge": 15.9}}, "ground_state": {"method": "r²SCAN", "program": "our DFT code", "energy_above_hull_meV_per_atom": 54, "magnetic_order": "none"}, "run_times": {"this_property": ["Our DFT code, r²SCAN single point with Bader charges (20 atoms, 324 k-points): 48 s on 16 vCPUs (Intel Xeon)."]}}